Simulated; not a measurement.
{"series": "Loss of X from WX5 as a radical, in the gas", "what_changes": "the ligand X", "about": "These values are gathered from the members' own records, and the series may have further members that aren't given here. A pair of members is compared in the methods that have both. The methods disagree on it if two put it in opposite orders, each by more than any stated margin, and it's otherwise too close to tell if one is within that margin. Signs are counted likewise. A percentage is null where the mean size is within the margin. Agreement between methods doesn't show that they're right.", "quantities": [{"quantity": "the reaction's enthalpy at 298 K, in kJ/mol", "methods_and_checks": ["Single points, in Gaussian bases, on PBE0-D3(BJ) structures, with shared vibrational and spin–orbit terms. CCSD(T) is in a triple-zeta basis, with MP2's correction to quadruple zeta. A member may never have been made. The check that follows covers only the members that are marked as within it. On 30 measured transition metals' bond enthalpies (nearly all to F, Cl or methyl, and none of them to Zr or Hf), ωB97M-V is off by a mean of 18 kJ/mol (4.8%), and passes the marks that were set beforehand."], "members": [{"member": "WH5 (X = H)", "ωB97M-V": 223.4, "PBE0-D3(BJ)": 223.8, "r²SCAN-D4": 228.8, "ωB97M(2)": 235.0, "CCSD(T)": 232.8}, {"member": "WMe5 (X = Me)", "note": "It's within the check.", "ωB97M-V": 167.6, "PBE0-D3(BJ)": 165.0, "r²SCAN-D4": 155.1, "ωB97M(2)": 183.8, "CCSD(T)": 176.5}, {"member": "WEt5 (X = Et)", "note": "It's within the check.", "ωB97M-V": 155.8, "PBE0-D3(BJ)": 148.7, "r²SCAN-D4": 137.2, "ωB97M(2)": 177.5}, {"member": "WF5 (X = F)", "note": "It's within the check.", "ωB97M-V": 443.8, "PBE0-D3(BJ)": 453.0, "r²SCAN-D4": 470.1, "ωB97M(2)": 439.6, "CCSD(T)": 437.4}, {"member": "WCl5 (X = Cl)", "note": "It's within the check. WCl5 has a degenerate ground state, whose spin–orbit lowering (about 13 kJ/mol to first order) is treated only roughly, and may be missed in part or wholly. Every method shares that error.", "ωB97M-V": 255.6, "PBE0-D3(BJ)": 268.1, "r²SCAN-D4": 281.3, "ωB97M(2)": 270.4, "CCSD(T)": 259.4}, {"member": "WBr5 (X = Br)", "note": "It's within the check. WBr5 has a degenerate ground state, whose spin–orbit lowering (about 14 kJ/mol to first order) is treated only roughly, and may be missed in part or wholly. Every method shares that error.", "ωB97M-V": 171.1, "PBE0-D3(BJ)": 197.9, "r²SCAN-D4": 207.2, "ωB97M(2)": 203.5, "CCSD(T)": 193.2}, {"member": "WI5 (X = I)", "note": "It's within the check. ωB97M-V's reaction energy is 33 kJ/mol below CCSD(T)'s 141 (both electronic), so the main value is unsure.", "ωB97M-V": 85.8, "PBE0-D3(BJ)": 119.6, "r²SCAN-D4": 114.0, "ωB97M(2)": 130.1, "CCSD(T)": 118.7}, {"member": "W(NH2)5 (X = NH2, amido)", "note": "In ωB97M-V the triplet of W(NH2)4 is only 19 kJ/mol higher, which is too little to be sure of its spin.", "ωB97M-V": 333.5, "PBE0-D3(BJ)": 333.2, "r²SCAN-D4": 342.9, "ωB97M(2)": 335.3, "CCSD(T)": 336.5}, {"member": "W(NMe2)5 (X = NMe2, dimethylamido)", "ωB97M-V": 191.5, "PBE0-D3(BJ)": 187.2, "r²SCAN-D4": 198.1, "ωB97M(2)": 206.2}, {"member": "W(NEtMe)5 (X = NEtMe, ethylmethylamido)", "ωB97M-V": 185.3, "PBE0-D3(BJ)": 177.4, "r²SCAN-D4": 185.1, "ωB97M(2)": 194.1}, {"member": "W(NEt2)5 (X = NEt2, diethylamido)", "ωB97M-V": 161.6, "PBE0-D3(BJ)": 155.6, "r²SCAN-D4": 166.0, "ωB97M(2)": 178.1}, {"member": "W(OH)5 (X = OH, hydroxo)", "ωB97M-V": 392.3, "PBE0-D3(BJ)": 396.8, "r²SCAN-D4": 405.4, "ωB97M(2)": 397.2, "CCSD(T)": 395.3}, {"member": "W(OMe)5 (X = OMe, methoxo)", "ωB97M-V": 304.3, "PBE0-D3(BJ)": 304.1, "r²SCAN-D4": 305.9, "ωB97M(2)": 310.5}, {"member": "W(OEt)5 (X = OEt, ethoxo)", "ωB97M-V": 313.3, "PBE0-D3(BJ)": 311.2, "r²SCAN-D4": 313.3, "ωB97M(2)": 319.2}, {"member": "W(OiPr)5 (X = OiPr, isopropoxo)", "ωB97M-V": 324.2, "PBE0-D3(BJ)": 321.1, "r²SCAN-D4": 323.3, "ωB97M(2)": 330.9}, {"member": "W(OtBu)5 (X = OtBu, tert-butoxo)", "ωB97M-V": 288.9, "PBE0-D3(BJ)": 280.2, "r²SCAN-D4": 278.8, "ωB97M(2)": 289.8}], "agreement": {"margin": 4.0, "all methods": {"on_each_member's_sign": {"agree": 16, "disagree": 0}, "on_each_pair's_order": {"agree": 114, "disagree": 3, "too_close_to_tell": 3}}, "PBE0-D3(BJ) against ωB97M-V": {"on_each_member's_sign": {"agree": 16, "disagree": 0}, "on_each_pair's_order": {"agree": 117, "disagree": 2, "too_close_to_tell": 1}, "mean_difference": 2.81, "mean_absolute_difference_as_percent_of_the_mean_size": 3.2, "mean_absolute_difference_in_changes_between_members_as_percent_of_their_mean_size": 11.2}, "r²SCAN-D4 against ωB97M-V": {"on_each_member's_sign": {"agree": 16, "disagree": 0}, "on_each_pair's_order": {"agree": 115, "disagree": 3, "too_close_to_tell": 2}, "mean_difference": 7.16, "mean_absolute_difference_as_percent_of_the_mean_size": 5.0, "mean_absolute_difference_in_changes_between_members_as_percent_of_their_mean_size": 15.7}, "ωB97M(2) against ωB97M-V": {"on_each_member's_sign": {"agree": 16, "disagree": 0}, "on_each_pair's_order": {"agree": 116, "disagree": 1, "too_close_to_tell": 3}, "mean_difference": 12.7, "mean_absolute_difference_as_percent_of_the_mean_size": 5.3, "mean_absolute_difference_in_changes_between_members_as_percent_of_their_mean_size": 11.7}, "CCSD(T) against ωB97M-V": {"on_each_member's_sign": {"agree": 8, "disagree": 0}, "on_each_pair's_order": {"agree": 27, "disagree": 0, "too_close_to_tell": 1}, "mean_difference": 9.59, "mean_absolute_difference_as_percent_of_the_mean_size": 4.3, "mean_absolute_difference_in_changes_between_members_as_percent_of_their_mean_size": 9.5}}}, {"quantity": "the length of the bond that breaks, in Å", "methods_and_checks": ["Relaxed in PBE0-D3(BJ), in the DFT code. On 33 measured gas-phase bond lengths, PBE0-D3(BJ) is off by a mean of 0.009 Å (0.5%), and passes the marks that were set beforehand."], "members": [{"member": "WH5 (X = H)", "PBE0-D3(BJ)": 1.717}, {"member": "WMe5 (X = Me)", "PBE0-D3(BJ)": 2.125}, {"member": "WEt5 (X = Et)", "PBE0-D3(BJ)": 2.153}, {"member": "WF5 (X = F)", "PBE0-D3(BJ)": 1.882}, {"member": "WCl5 (X = Cl)", "PBE0-D3(BJ)": 2.3}, {"member": "WBr5 (X = Br)", "PBE0-D3(BJ)": 2.453}, {"member": "WI5 (X = I)", "PBE0-D3(BJ)": 2.655}, {"member": "W(NH2)5 (X = NH2, amido)", "PBE0-D3(BJ)": 1.983}, {"member": "W(NMe2)5 (X = NMe2, dimethylamido)", "PBE0-D3(BJ)": 2.019}, {"member": "W(NEtMe)5 (X = NEtMe, ethylmethylamido)", "PBE0-D3(BJ)": 2.115}, {"member": "W(NEt2)5 (X = NEt2, diethylamido)", "PBE0-D3(BJ)": 2.035}, {"member": "W(OH)5 (X = OH, hydroxo)", "PBE0-D3(BJ)": 1.918}, {"member": "W(OMe)5 (X = OMe, methoxo)", "PBE0-D3(BJ)": 1.94}, {"member": "W(OEt)5 (X = OEt, ethoxo)", "PBE0-D3(BJ)": 1.938}, {"member": "W(OiPr)5 (X = OiPr, isopropoxo)", "PBE0-D3(BJ)": 1.94}, {"member": "W(OtBu)5 (X = OtBu, tert-butoxo)", "PBE0-D3(BJ)": 1.944}]}]}